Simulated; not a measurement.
{"formula": "Au2TeS", "space_group": "Cm", "property": "electric field gradients and quadrupole couplings", "method": {"name": "r²SCAN+rVV10", "program": "dft", "known_error": "These runs use's own PAW data, which differ from the ground state's."}, "notes": ["The gradients are for atoms at rest. Vzz is the tensor's principal value of largest size. A coupling is the size of eQVzz/h, for the isotope's tabulated quadrupole moment Q (Stone, IAEA, INDC(NDS)-0833, 2021). A site's number counts its element's sites in the structure's order.", "Spin–orbit coupling is left out, which can move the gradients at and beside Au and Te. In our tests it moved some heavy elements' by next to nothing, and Bi's in Bi₂Se₃ by over half."], "caution": "Some of these results are doubtful; see the notes after them.", "values": {"sites": {"Au1": {"Vzz_1e21_V_per_m2": 25.9, "asymmetry": 0.37, "Vzz_axis": "at 89° to its shortest bond (to S)", "isotope": "197Au", "quadrupole_coupling_size_MHz": 343, "highest_NQR_line_MHz": 175}, "Au2": {"Vzz_1e21_V_per_m2": -48.0, "asymmetry": 0.0, "Vzz_axis": "along its bonds to S and Te", "isotope": "197Au", "quadrupole_coupling_size_MHz": 634, "highest_NQR_line_MHz": 317}, "Te": {"Vzz_1e21_V_per_m2": -29.9, "asymmetry": 0.02}, "S": {"Vzz_1e21_V_per_m2": -4.39, "asymmetry": 0.12, "isotope": "33S", "quadrupole_coupling_size_MHz": 7.37, "highest_NQR_line_MHz": 3.69}}}, "structure": {"cell": {"a": 8.349, "b": 3.752, "c": 6.425, "beta": 106.37}, "sites": [["Au", "2a", 0, 0, 0], ["Au", "2a", 0.5007, 0, 0.5346], ["Te", "2a", 0.6725, 0, 0.2565], ["S", "2a", 0.3514, 0, 0.7906]], "relaxed_in": "r²SCAN+rVV10", "starting_structure": "a calculated one from the Open Quantum Materials Database"}, "ground_state": {"method": "r²SCAN+rVV10", "program": "dft", "energy_above_hull_meV_per_atom": 25, "magnetic_order": "none"}, "notes_on_the_results": {"notes": ["By Löwdin's projections in the DFT code, Au1's d orbitals hold 9.51 electrons, and dxy + dx²−y² − (dxz + dyz)/2 − dz² is −0.34, with z along the axis of Vzz; Au2's d orbitals hold 9.69 electrons, and dxy + dx²−y² − (dxz + dyz)/2 − dz² is +0.21, with z along the axis of Vzz. These counts move charge from anions to cations, so they compare only between sites with like neighbours, and to about 0.03 electron. A positive imbalance makes Vzz more positive, but uneven p orbitals, which aren't counted, often outweigh it.", "The gradient at Au1 and Au2 is less sure than the known error says. Those of linear gold(I) were 11 to 38% too small, and those of square-planar gold(III) up to 1.9 mm/s off, most of all where the measured one is near zero.", "At Te and S, a coarser mesh of k-points may change the gradient by up to a quarter, or by 0.04 × 10²¹ V/m² where it is small.", "The remaining notes are on the crystal's structure and ground state.", "The ground state's bands, in r²SCAN+rVV10, touch or overlap only slightly, and that functional can close a real gap."]}, "run_times": {"this_property": ["r²SCAN+rVV10 single point with electric field gradients (4 atoms, 10,800 k-points): 2.5 min on 16 vCPUs (Intel Xeon).", "r²SCAN+rVV10 single point with electric field gradients on a coarser k-mesh as a check (4 atoms, 4,224 k-points): 3.1 min on 4 vCPUs (Intel Xeon).", "r²SCAN+rVV10 single point (4 atoms, 2,400 k-points): 21 s on 16 vCPUs (AMD EPYC).", "Together these used 57 vCPU-minutes."]}}